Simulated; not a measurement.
{"formula": "Ca0.2Sr0.8Ni4O8", "space_group": "R-3m", "property": "random alloy", "of": {"alloy": "Ca1-xSrxNi4O8", "x": 0.8}, "method": {"name": "r²SCAN+U (U = 2.4 eV on Ni) on a special quasirandom cell of 130 atoms, at 0 K and without the entropy of mixing; the gap is HSE06's without spin–orbit coupling, from that cell's highest filled level to its lowest empty one", "program": "The DFT code, and icet 4.0 for the arrangement", "known_error": "We have no test on such alloys, and in our tests on seven alloys with a gap and no moments, whose interaction parameters were between 0 and 0.25 eV, those lay 0.03 eV from measured or fitted values on average, usually above."}, "notes": ["In our tests two codes' mixing energies differed by up to 1.3 meV per atom, which here would be 0.11 eV in the interaction parameter.", "r²SCAN+U can choose the wrong magnetic order for an end member, or give one to a crystal that really has none.", "The cell holds only 2 Ca atoms, so it is a rough stand-in for a random alloy.", "The distances are means over each shared site's 6 nearest atoms.", "Our list of phases has no other structure of this formula, so none was compared."], "structure": {"cell": {"a": 5.665, "c": 17.7}, "sites": [[{"Ca": 0.2, "Sr": 0.8}, "3a", 0, 0, 0], ["Ni", "3b", 0, 0, 0.5], ["Ni", "9d", 0.5, 0, 0.5], ["O", "6c", 0, 0, 0.2204], ["O", "18h", 0.1561, 0.8439, 0.1107]], "relaxed_in": "r²SCAN+U", "starting_structure": "one between the relaxed CaNi4O8 and SrNi4O8, both begun in the structure of CaNi4O8, which is a calculated one from the Materials Project"}, "values": {"band_gap_eV": null, "mixing_energy_meV_per_atom": 2.3, "interaction_parameter_eV_per_shared_site": 0.188, "formation_energy_eV_per_atom": -1.257, "net_spin_moment_μB_per_atom": 0.0, "mean_sizes_of_spin_moments_in_atomic_spheres_μB": {"Ni": 0.43}, "density_g_per_cm3": 4.46, "volume_Å3_per_atom": 12.62, "volume_above_vegards_law_percent": 0.1, "mean_nearest_neighbour_distances_Å": {"Ca–O": 2.42, "Sr–O": 2.5}}, "ground_state": {"method": "r²SCAN+U", "program": "dft", "energy_above_hull_meV_per_atom": 30}, "notes_on_the_results": {"notes": ["Its gap in HSE06 has no value. For this cell, the quick way to the hybrid's levels needs more memory than its run had here, and the other way might outlast the hours that it's given.", "Among measured and predicted phases the hull is of NiO (Fm-3m), SrNiO3 (Pnma), O and CaO2 (C2/c), and lies 28 meV per atom below the end members in this structure, from which the mixing energy is taken.", "The cell's spins were started in the antiferromagnetic order that was found for SrNi4O8. No other start was tried, so a lower state may exist, and a real alloy's spins may be disordered. The mixing energy is taken from each end member's own lowest state, which for CaNi4O8 is antiferromagnetic.", "The structure is the supercell's average, in CaNi4O8's symmetry, and the atoms lie up to 0.11 Å from its sites. A learned potential took the relaxation's first steps, and DFT finished it.", "The formation energy is relative to fcc Ca, fcc Sr (ferromagnetic in r²SCAN+U, unlike the real metal; the moments lower it by about 8 meV per atom), Ni's fitted energy and O₂'s fitted energy."]}, "run_times": {"this_property": ["r²SCAN+U single point, 26 runs: from 6 s (13 atoms, 5×5×5 k-mesh, light settings) to 2.2 min (13 atoms, 4×4×4 k-mesh, spin-polarised) on 4 vCPUs (Intel Xeon), summing to 18 min.", "r²SCAN+U single point, 8 runs (spin-polarised): from 17 s (13 atoms, 400 k-points) to 3.9 min (26 atoms, 200 k-points) on 16 vCPUs (Intel Xeon), summing to 8.5 min.", "r²SCAN+U single point (130 atoms, 36 k-points, spin-polarised): 29 min on 32 vCPUs (Intel Xeon).", "r²SCAN+U search for the lowest filling of the orbitals, 4 runs (13 atoms, 16 k-points, spin-polarised, light settings): 15 to 21 s each on 4 vCPUs (Intel Xeon), summing to 71 s.", "r²SCAN+U relaxation, 2 runs (13 atoms, spin-polarised, 5 steps): 30 s (100 k-points) and 37 s (5×5×5 k-mesh) on 16 vCPUs (Intel Xeon).", "r²SCAN+U relaxation (130 atoms, 18 k-points, spin-polarised, 5 steps): 80 min on 32 vCPUs (AMD EPYC).", "r²SCAN+U single point with band energies, 6 runs (26 atoms, 200 k-points, spin-polarised): from 72 s (bands at 20 k-points) to 5.1 min (bands at 148 k-points) on 16 vCPUs (Intel Xeon), summing to 17 min.", "r²SCAN+U single point with band energies, 2 runs (130 atoms, 36 k-points, spin-polarised): 13 min (bands at 21 k-points) and 68 min (bands at 70 k-points) on 32 vCPUs (AMD EPYC).", "The learned potential PET-OMat, first guess at the structure, which DFT may not use (13 atoms): 9 s on 4 vCPUs (AMD EPYC).", "The learned potential PET-OMat, relaxations of the shaken end members, with the choice of their supercell (130 atoms): 85 s on 4 vCPUs (AMD EPYC).", "icet and the learned potential PET-OMat, search for a special quasirandom structure, and its relaxation to start DFT from (130 atoms): 50 s on 4 vCPUs (AMD EPYC).", "The DFT code, check of an input that wasn't run, unfinished: 12 s on 32 vCPUs (AMD EPYC).", "Together these used 109 vCPU-hours.", "Its runs, timed or not, include those on its pure end members."]}}